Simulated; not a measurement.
{"formula": "Ba8Au2Si", "space_group": "Cm", "property": "magnetic ground state among collinear orders", "method": {"name": "r²SCAN", "program": "dft", "known_error": "On metals with no moment on V to Ni or in an f shell in our tests, it told rightly whether a magnet has a net moment or is an antiferromagnet in 4 of 7, gave moments to 7 of 18 that have no magnetic order, and made weak magnets' moments several times too large. Its competing phases and elements may have used any of our builds. Put on one zero, their energies agreed within 0.13 meV per atom in nine of ten, but about one magnetic run in fifty ended in another state."}, "notes": ["The moments are spins alone, and a site's is that within a sphere whose radius is about 0.4 of its atom's shortest bond.", "A label such as Ba3 counts that element's sites, in the structure's order.", "The values leave out spin–orbit coupling."], "caution": "Some of these results are doubtful; see the notes after them.", "values": {"magnetic_order": "antiferromagnetic", "kind_of_order_is_decided_in_this_method": false, "net_moment_μB_per_formula_unit": 0.0, "list_of_orders": [{"order": "parallel spins", "energy_meV_per_magnetic_atom": -33}, {"order": "the ground state's order", "energy_meV_per_magnetic_atom": -33}, {"order": "no moments", "energy_meV_per_magnetic_atom": 0}]}, "structure": {"cell": {"a": 9.881, "b": 14.099, "c": 7.864, "beta": 108.24}, "sites": [["Ba", "2a", 0, 0, 0], ["Ba", "2a", 0.2955, 0, 0.5866], ["Ba", "4b", 0.1427, 0.3134, 0.7672], ["Ba", "4b", 0.3498, 0.3651, 0.3875], ["Ba", "4b", 0.4355, 0.1415, 0.1423], ["Au", "4b", 0.1503, 0.177, 0.2995], ["Si", "2a", 0.6605, 0, 0.0297]], "relaxed_in": "r²SCAN", "starting_structure": "a calculated one from the Alexandria database"}, "ground_state": {"method": "r²SCAN", "program": "dft", "energy_above_hull_meV_per_atom": 91}, "notes_on_the_results": {"notes": ["By their coarse meshes of k-points, the list's energies can be several meV off.", "The magnetic order is undecided, since the lowest states are too close to rank with confidence. One of them has a net moment of 1.0 μB per formula unit, and the values are for another. Spins are parallel out to 4.27 Å, and opposed in all of the Ba3–Ba4 pairs at 4.72 Å and in none of the Ba3–Ba3 pairs at 5.26 Å. The spins form (001) layers 2.8 to 4.6 Å apart, two up and two down. Only some starts reach its moments, and DFT often gives such a metal moments that the real one lacks, so this one's may not be real.", "This is the lowest state found from seven collinear starts. The list's distances and energies, per magnetic atom, are from rougher runs with fewer k-points, on the structure relaxed from parallel spins. With the two compared states relaxed and with the full k-points, this state lies 0.3 meV per magnetic atom below parallel spins. Most of the moment lies outside the spheres of the atoms that count as magnetic, so these energies aren't couplings between those atoms' spins. The atoms that count as magnetic here are half of the Ba."]}}